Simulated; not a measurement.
{"material": "amorphous Al₀.₇Mg₀.₃O₁.₃₅ on monolayer WSe₂", "family": "amorphous insulators on monolayer channels", "design": {"channel": "WSe2", "host": "Al", "guest": "Mg", "share": 0.3, "nitrogen": 0}, "what": "one cell of amorphous Al₀.₇Mg₀.₃O₁.₃₅", "formula": "Al38Mg16O73", "method": "Quenched from the melt with the learned potential PET-MAD, which also gave the vibrations, and relaxed with its cell in r²SCAN (our DFT code). The gap with vibrations is from one snapshot, so its difference from the gap at rest is noisy. A gap is at Γ. It passes over one filled level for every 20 anions, and up to as many empty ones that are spread over fewer than ten atoms. Our DFT code is version 0.2.0, and VASP is version 6.6.1, in our patched build r10. PET-MAD gives forces in two ways, as the gradient of its energy and by a quicker direct prediction, which needn't agree with it. This cell was quenched with the gradient, and the glasses in the method's own check against measurements with the direct forces. The optical permittivity is from r²SCAN in VASP.", "check_against_measurements": {"summary": "This method failed its check, against 20 barriers for holes by photoemission on MoS₂ and WS₂ of one or more layers. A change of insulator was 1.31 eV off (root mean square), where 0.5 was allowed and predicting no change gives 1.28. The values were 1.0 eV off, and the worst, one each of TiO₂ and ZnO, 2.5 eV. Three changes of channel on silica were 0.95 eV off, against 0.57. Six conduction edges by internal photoemission were from 0.4 eV too low to 1.4 eV too high. These figures are from before hydrogen was tethered to the anions in the melt. The channel's gap, which the barrier for electrons subtracts, is unchecked, as are the density, the permittivity and the bonds.", "properties": {}}, "caveats": ["By our own rule, a cell is partly crystallised if its cations' strongest Bragg peak is over half a perfect crystal's. Glassy ones have 0.15 to 0.4 of it, and some lie between.", "The hybrid's gaps of these glasses can miss those of real films by about 2 eV either way. Silica's is 9.9 eV against a measured 8.9 (Afanas'ev and Stesmans, 2000)."], "quench_ps": 14.4, "partly_crystallised": false, "density_g_cm3": 2.782, "optical_permittivity_zz": 2.599, "gap_ev": {"r2scan": 4.175, "hse06": 5.242, "dielectric_dependent_pbe0": 7.315, "dielectric_dependent_pbe0_with_vibrations": 6.883}, "cations": {"Al": {"anions_around": 4.184, "median_bond_angstrom": 1.777}, "Mg": {"anions_around": 4.438, "median_bond_angstrom": 2.018}}, "largest_force_left_ev_angstrom": 0.031, "structure_from_learned_potential": {"lattice_angstrom": [[11.546, 0.0, 0.0], [0.0, 11.546, 0.0], [0.0, 0.0, 11.546]], "sites_fractional": [["Al", 0.394, 0.6921, 0.1746], ["O", 0.473, 0.5791, 0.2357], ["O", 0.4293, 0.3468, 0.38], ["Mg", 0.4186, 0.2637, 0.2344], ["Al", 0.6232, 0.9645, 0.9141], ["Al", 0.9603, 0.5051, 0.4896], ["O", 0.7018, 0.0872, 0.8951], ["Al", 0.3777, 0.916, 0.3342], ["O", 0.0963, 0.1522, 0.4141], ["O", 0.2681, 0.8669, 0.0527], ["O", 0.1407, 0.9719, 0.2362], ["O", 0.1567, 0.966, 0.6396], ["Al", 0.8135, 0.3592, 0.9506], ["O", 0.8825, 0.6349, 0.4724], ["Al", 0.3051, 0.468, 0.1235], ["O", 0.4177, 0.9996, 0.2124], ["Al", 0.0195, 0.8244, 0.9428], ["O", 0.2005, 0.3402, 0.4915], ["O", 0.3309, 0.6123, 0.4307], ["O", 0.2111, 0.7925, 0.476], ["O", 0.6715, 0.3818, 0.8965], ["Al", 0.3142, 0.1804, 0.7889], ["Mg", 0.2441, 0.4683, 0.8766], ["O", 0.0412, 0.8141, 0.093], ["O", 0.2069, 0.3835, 0.0437], ["O", 0.0728, 0.3291, 0.2608], ["O", 0.6941, 0.4941, 0.5971], ["O", 0.049, 0.9753, 0.9305], ["Mg", 0.0457, 0.3938, 0.7325], ["Al", 0.1361, 0.2145, 0.5513], ["O", 0.7257, 0.9412, 0.4886], ["O", 0.6509, 0.9375, 0.2487], ["Mg", 0.0196, 0.9972, 0.1171], ["Al", 0.4135, 0.5028, 0.3633], ["Al", 0.7702, 0.7189, 0.8266], ["O", 0.856, 0.0059, 0.0799], ["Al", 0.2897, 0.0068, 0.5768], ["Al", 0.407, 0.9187, 0.0774], ["O", 0.4606, 0.2292, 0.8334], ["O", 0.8392, 0.7802, 0.2489], ["Al", 0.6295, 0.5264, 0.8761], ["O", 0.6842, 0.8375, 0.9778], ["O", 0.8444, 0.0653, 0.638], ["Al", 0.1907, 0.6635, 0.3938], ["Al", 0.8287, 0.4377, 0.1856], ["Al", 0.8673, 0.0062, 0.4945], ["O", 0.3432, 0.0225, 0.807], ["O", 0.3115, 0.6126, 0.067], ["Al", 0.6875, 0.2826, 0.2756], ["O", 0.8752, 0.1319, 0.4079], ["Al", 0.8078, 0.6708, 0.3472], ["O", 0.7812, 0.5596, 0.8124], ["Al", 0.1007, 0.8487, 0.5624], ["O", 0.2884, 0.6264, 0.7938], ["O", 0.2978, 0.0191, 0.4179], ["O", 0.9198, 0.1537, 0.8674], ["O", 0.677, 0.7139, 0.4157], ["Mg", 0.3596, 0.2953, 0.5238], ["O", 0.0622, 0.1674, 0.0722], ["Al", 0.4379, 0.9134, 0.7624], ["O", 0.9639, 0.8874, 0.508], ["Al", 0.6185, 0.62, 0.529], ["O", 0.1758, 0.1535, 0.8446], ["O", 0.4357, 0.8008, 0.8757], ["O", 0.0906, 0.5338, 0.8301], ["Al", 0.5534, 0.4906, 0.1369], ["Al", 0.1513, 0.2722, 0.1381], ["O", 0.871, 0.5596, 0.2605], ["Al", 0.6402, 0.8662, 0.3887], ["Al", 0.0578, 0.129, 0.9259], ["O", 0.6706, 0.298, 0.4265], ["O", 0.9053, 0.7268, 0.9099], ["Mg", 0.9354, 0.5483, 0.9024], ["O", 0.492, 0.3422, 0.6146], ["O", 0.4858, 0.7847, 0.0967], ["O", 0.6169, 0.6812, 0.8375], ["O", 0.2907, 0.3464, 0.7658], ["O", 0.4909, 0.4933, 0.8151], ["O", 0.0648, 0.7247, 0.6477], ["O", 0.7892, 0.7982, 0.7026], ["O", 0.2589, 0.1953, 0.223], ["O", 0.1251, 0.7046, 0.2621], ["O", 0.5798, 0.1875, 0.2179], ["Mg", 0.6061, 0.2276, 0.9217], ["Al", 0.8107, 0.4448, 0.7019], ["O", 0.2816, 0.1601, 0.6119], ["Mg", 0.766, 0.8766, 0.1364], ["Al", 0.1581, 0.412, 0.3633], ["Mg", 0.8084, 0.2551, 0.5085], ["O", 0.385, 0.8973, 0.6215], ["O", 0.7711, 0.2433, 0.0354], ["O", 0.9086, 0.382, 0.8345], ["Mg", 0.9016, 0.7458, 0.594], ["Mg", 0.2872, 0.7353, 0.939], ["O", 0.9398, 0.3579, 0.4505], ["O", 0.3189, 0.7965, 0.2575], ["O", 0.4396, 0.3904, 0.1133], ["O", 0.1424, 0.7861, 0.8592], ["O", 0.584, 0.9449, 0.7692], ["O", 0.9442, 0.4916, 0.6391], ["O", 0.8716, 0.4669, 0.0434], ["Mg", 0.973, 0.6916, 0.1955], ["Mg", 0.4555, 0.6497, 0.7583], ["Al", 0.8211, 0.1134, 0.9825], ["Al", 0.1417, 0.6638, 0.7632], ["O", 0.5153, 0.6893, 0.6105], ["O", 0.0973, 0.5398, 0.4256], ["Mg", 0.3911, 0.7546, 0.5182], ["O", 0.2698, 0.465, 0.2716], ["Al", 0.5639, 0.7355, 0.972], ["O", 0.5469, 0.5185, 0.4417], ["Al", 0.5942, 0.3944, 0.5151], ["Al", 0.8952, 0.1861, 0.717], ["Al", 0.4465, 0.3625, 0.7575], ["Al", 0.1966, 0.0875, 0.3176], ["O", 0.7924, 0.2922, 0.6699], ["O", 0.0324, 0.2361, 0.6593], ["O", 0.5927, 0.584, 0.023], ["O", 0.5271, 0.0097, 0.0301], ["O", 0.4895, 0.8571, 0.4108], ["Al", 0.564, 0.0419, 0.185], ["O", 0.6716, 0.4202, 0.1995], ["Mg", 0.7158, 0.9446, 0.6622], ["O", 0.8413, 0.2967, 0.2514], ["Al", 0.9621, 0.2478, 0.3446], ["Al", 0.1764, 0.8297, 0.182], ["Mg", 0.1795, 0.967, 0.8118]]}, "structure_after_r2scan": {"lattice_angstrom": [[11.843, -0.138, 0.064], [-0.138, 11.394, 0.167], [0.064, 0.167, 11.425]], "sites_fractional": [["Al", 0.3936, 0.6972, 0.1753], ["O", 0.4688, 0.5823, 0.2379], ["O", 0.424, 0.3441, 0.3818], ["Mg", 0.4117, 0.2575, 0.2385], ["Al", 0.6332, 0.962, 0.9014], ["Al", 0.9548, 0.5097, 0.4869], ["O", 0.7209, 0.0791, 0.8705], ["Al", 0.3896, 0.9214, 0.3257], ["O", 0.1149, 0.1168, 0.4482], ["O", 0.2752, 0.8686, 0.0503], ["O", 0.1416, 0.9696, 0.2394], ["O", 0.164, 0.958, 0.6474], ["Al", 0.8024, 0.3607, 0.9494], ["O", 0.8879, 0.6451, 0.469], ["Al", 0.2998, 0.4678, 0.127], ["O", 0.4253, 0.0041, 0.197], ["Al", 0.021, 0.8216, 0.9456], ["O", 0.1998, 0.3331, 0.4978], ["O", 0.3287, 0.6091, 0.4356], ["O", 0.2085, 0.7889, 0.4815], ["O", 0.6686, 0.3809, 0.8849], ["Al", 0.3224, 0.1733, 0.7937], ["Mg", 0.2396, 0.4576, 0.8729], ["O", 0.0477, 0.8152, 0.0961], ["O", 0.2035, 0.3831, 0.0468], ["O", 0.0693, 0.3212, 0.2675], ["O", 0.6899, 0.4969, 0.5983], ["O", 0.0502, 0.9725, 0.9265], ["Mg", 0.0319, 0.4, 0.7297], ["Al", 0.1419, 0.2039, 0.5666], ["O", 0.7343, 0.946, 0.4808], ["O", 0.6534, 0.9409, 0.2405], ["Mg", 0.0174, 0.9931, 0.1246], ["Al", 0.4106, 0.5016, 0.3675], ["Al", 0.7683, 0.7272, 0.8343], ["O", 0.8605, 0.0032, 0.0738], ["Al", 0.2894, 0.0034, 0.5721], ["Al", 0.4136, 0.9242, 0.0613], ["O", 0.4665, 0.2217, 0.8371], ["O", 0.8472, 0.7941, 0.2518], ["Al", 0.6274, 0.5284, 0.8706], ["O", 0.6882, 0.8323, 0.9688], ["O", 0.847, 0.0786, 0.623], ["Al", 0.1923, 0.6603, 0.3984], ["Al", 0.8082, 0.4545, 0.1826], ["Al", 0.8778, 0.0077, 0.4858], ["O", 0.35, 0.0141, 0.8225], ["O", 0.312, 0.6156, 0.0718], ["Al", 0.6756, 0.2882, 0.2785], ["O", 0.8846, 0.1354, 0.3933], ["Al", 0.8075, 0.6812, 0.3493], ["O", 0.7787, 0.5666, 0.8117], ["Al", 0.1006, 0.8477, 0.5658], ["O", 0.2859, 0.624, 0.7941], ["O", 0.3118, 0.0169, 0.4132], ["O", 0.9303, 0.1555, 0.866], ["O", 0.6774, 0.7175, 0.4145], ["Mg", 0.3581, 0.296, 0.532], ["O", 0.0618, 0.1645, 0.073], ["Al", 0.4401, 0.9135, 0.7609], ["O", 0.9677, 0.8894, 0.5128], ["Al", 0.6125, 0.6208, 0.5276], ["O", 0.1862, 0.1476, 0.8513], ["O", 0.438, 0.7954, 0.8742], ["O", 0.0885, 0.5271, 0.831], ["Al", 0.5412, 0.4923, 0.1383], ["Al", 0.1489, 0.2667, 0.1428], ["O", 0.8616, 0.5697, 0.2588], ["Al", 0.6435, 0.8723, 0.3856], ["Al", 0.0634, 0.1268, 0.925], ["O", 0.6689, 0.2941, 0.4319], ["O", 0.9047, 0.728, 0.9148], ["Mg", 0.9305, 0.5513, 0.8993], ["O", 0.4941, 0.3365, 0.6181], ["O", 0.4879, 0.7888, 0.0922], ["O", 0.6162, 0.684, 0.8313], ["O", 0.3017, 0.3404, 0.7685], ["O", 0.491, 0.4935, 0.8151], ["O", 0.0613, 0.7224, 0.6554], ["O", 0.7951, 0.8102, 0.7086], ["O", 0.2523, 0.1937, 0.2301], ["O", 0.131, 0.7029, 0.2643], ["O", 0.5754, 0.1899, 0.2205], ["Mg", 0.616, 0.2157, 0.9061], ["Al", 0.8035, 0.4472, 0.7036], ["O", 0.2888, 0.1539, 0.6221], ["Mg", 0.7668, 0.8761, 0.1326], ["Al", 0.1559, 0.4061, 0.37], ["Mg", 0.8039, 0.2411, 0.5126], ["O", 0.3843, 0.8978, 0.6222], ["O", 0.7596, 0.2321, 0.0231], ["O", 0.8998, 0.3856, 0.8355], ["Mg", 0.9024, 0.7441, 0.603], ["Mg", 0.2879, 0.7325, 0.9399], ["O", 0.922, 0.3649, 0.4457], ["O", 0.3231, 0.7998, 0.2603], ["O", 0.4296, 0.3911, 0.1177], ["O", 0.1431, 0.7785, 0.8676], ["O", 0.5835, 0.9467, 0.7596], ["O", 0.9341, 0.4982, 0.6378], ["O", 0.8529, 0.4721, 0.0395], ["Mg", 0.9781, 0.6998, 0.2071], ["Mg", 0.4521, 0.6488, 0.7574], ["Al", 0.8263, 0.1099, 0.9726], ["Al", 0.1428, 0.6617, 0.7669], ["O", 0.5114, 0.6895, 0.6064], ["O", 0.0952, 0.5343, 0.4297], ["Mg", 0.3899, 0.7566, 0.5165], ["O", 0.2644, 0.4629, 0.2761], ["Al", 0.5612, 0.7335, 0.9672], ["O", 0.5435, 0.5161, 0.4434], ["Al", 0.5956, 0.3927, 0.519], ["Al", 0.8969, 0.1893, 0.7175], ["Al", 0.4515, 0.3589, 0.7625], ["Al", 0.1965, 0.0795, 0.329], ["O", 0.7926, 0.2923, 0.672], ["O", 0.034, 0.2404, 0.6649], ["O", 0.5877, 0.5824, 0.02], ["O", 0.5424, 0.0142, 0.0169], ["O", 0.4962, 0.8633, 0.4071], ["Al", 0.5699, 0.0463, 0.1742], ["O", 0.6579, 0.4283, 0.2031], ["Mg", 0.7207, 0.9521, 0.657], ["O", 0.8241, 0.3088, 0.2412], ["Al", 0.9384, 0.2684, 0.3305], ["Al", 0.1831, 0.832, 0.1822], ["Mg", 0.187, 0.9628, 0.8206]]}, "run_times": ["r²SCAN and HSE06 on the channel in our DFT code, 2 runs (3 to 12 atoms): 24 to 45 s each on 16 vCPUs (AMD EPYC, Intel Xeon).", "melt and quench of the film with PET-MAD, 16 runs (160 atoms): 1,743 to 3,403 s each on 4 vCPUs (AMD EPYC, Intel Xeon).", "relaxation of the sheet on the film with PET-MAD and D3, 16 runs (196 atoms): 512 to 1,258 s each on 4 vCPUs (AMD EPYC).", "r²SCAN+rVV10 relaxation of the stack in our DFT code, 16 runs (196 atoms): 67 to 188 s each on 16 vCPUs (AMD EPYC, Intel Xeon).", "melt, quench and vibrations of the glass with PET-MAD, on its energy's gradient, 6 runs (127 atoms): 3,859 to 5,765 s each on 4 vCPUs (AMD EPYC).", "r²SCAN relaxation of the glass in our DFT code, 6 runs (127 atoms): 131 to 364 s each on 16 vCPUs (AMD EPYC, Intel Xeon).", "levels of the glass in our DFT code, once with HSE06 and twice with dielectric-dependent PBE0, 6 runs (127 atoms): 166 to 451 s each on 16 vCPUs (AMD EPYC, Intel Xeon)."]}